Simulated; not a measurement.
{"property": "core-level binding energies and their shifts (XPS)", "surface": "β-Si₃N₄(10-10) with 4.5 NH₂ and 4.5 NH per nm²", "species": "HCl (hydrogen chloride), after a reaction on the surface. It is split into Cl (with no bond to the surface) and H (bonded to the surface's N). Within the adsorbate 1 Cl–H bond opened.", "structure_from": "r²SCAN+rVV10 in our DFT code relaxed it, after a search with a learned potential. That search was for the whole adsorbate and met this product on the way, so other products may lie lower, and the barrier to it wasn't calculated. In that functional it lies at -1.52 eV from the clean slab and the free adsorbate.", "series": ["Core levels of the products of the adsorption of the hydrides of Si, P, S and Cl on β-Si₃N₄(10-10) with 4.5 NH₂ and 4.5 NH per nm², changing the element", "Core levels of the products of the adsorption of the hydrogen halides on β-Si₃N₄(10-10) with 4.5 NH₂ and 4.5 NH per nm², changing the halogen", "Core levels of the products of the adsorption of HCl on NHx-ended silicon nitride, changing its form and face"], "slab": "The slab was cut from the bulk crystal, with six planes of Si. Its lowest layers are held at the bulk's places, and their cut bonds are capped with H. Its top was annealed with the learned potential PET-MAD-S 1.6, and r²SCAN+rVV10 then chose among several forms. Here its cell has 36 Si, 54 N, 31 H and Cl in all, on 1.32 nm², which makes 0.76 of the added species per nm².", "definition": "A binding energy is the energy that takes one electron out of that atom's core shell, with the other electrons relaxed and the nuclei held, as in the main line of an X-ray photoelectron spectrum (XPS). It counts from the clean face's vacuum level, with the substrate's own lines held where they are on the clean face, as spectra are aligned in practice. A measured spectrum counts from the sample's Fermi level, and so lies several eV lower, so it's the distances between the lines here, the substrate's included, that compare with one. A shift is this line less the other, so that a positive one is a higher binding energy. Its initial-state part is the change in the depth of the shell's Kohn–Sham level without a hole, and its final-state part is the rest, which is negative where the hole is better screened. Satellites, multiplets and vibrations are left out.", "method": "Plane-wave PAW DFT in VASP 6.6.1, in r²SCAN, HSE06 and PBEsol, all on that one structure, with a cutoff of 450 eV, real-space projectors, Gaussian smearing of 0.05 eV, the Γ point, and the Coulomb kernel cut off across the vacuum. The PAW files are Si_GW, N_GW, H and Cl_GW. Each energy is the difference of two self-consistent total energies, with and without the hole (ΔSCF). The hole is spherical and has no spin, and the rest of the core is frozen. The runs have no spin. The electron leaves the slab. Our own classical correction turns the thin slab, with a hole in every cell, into a thick solid with one hole. It treats the hole as a charge in a layered dielectric (after Komsa and Pasquarello, Phys. Rev. Lett. 110, 095505, 2013), whose permittivity is the slab's own answer to a field in r²SCAN. With a hole the bands' fillings are held, with few or no empty bands, so VASP's warnings of too few bands and of their order are expected. The energy is minimised until a step gains under 3 meV, or for at most 16 steps (twice, if those still gain over 30), in PBEsol from the ground state's orbitals, and then in each other functional from the last one's. That aims at the state which grows out of the ground state, though where the hole pulls an empty level down, electrons can drift into it. Charges are Bader's, from critic2, and count the hole's own. They're only a rough guide to a shift, since a hole makes its atom's basin swell, and the border between two atoms of one element moves easily. So a species' gain of Bader electrons overstates what the hole draws from the slab, most of all where its atom is bonded to the surface. A bond here is a distance within about 0.4 Å of the sum of two covalent radii.", "scale": "The calculation gives only differences, so each functional is made to match one measured line of each element, which no shift depends on: Cl 2p3/2 at 207.39 eV in HCl gas (as given by Beach, 1985); N 1s at 405.52 eV in NH3 gas (as given by Jana and Herbert, 2023); Si 2p3/2 at 107.1 eV in SiH4 gas (our estimate from the 107.3 eV that Ozaki et al., 2016 give for Si 2p, which we take for the doublet's centre).", "known_errors": "Our lab check was on OH, water and small molecules on oxides, half of them on TiO₂. r²SCAN missed 14 measured shifts between two lines of one element in one sample by 0.30 eV on average, or 11% of their mean size (HSE06 by 0.31 eV and PBEsol by 0.29 eV), and by 1.1 at most, and had the right sign in 14 of the 14 of 0.2 eV or more. It missed 4 distances between lines of unlike elements by 0.34 eV on average, or 0.16% (HSE06 by 0.26 eV and PBEsol by 0.53 eV), and by 0.5 at most. That met our own marks. It had no case like this one, with such a species on this sort of substrate, so these values' errors may be larger. On the molecules by which we chose the PAW files, r²SCAN's shifts differed on average from those of all-electron PySCF, whose whole core relaxes, by 0.09 eV for Cl (3%; 7 molecules; 0.03 eV in the final-state part alone), 0.04 eV for N (1%; 8 molecules; 0.02 eV in the final-state part alone) and 0.18 eV for Si (7%; 6 molecules; 0.11 eV in the final-state part alone). In tests on a few insulators and semiconductors, a line moved by 0.03 eV on average and 0.16 at most with the holes twice as far apart, at the same coverage (21 holes, in PBEsol); by 0.03 eV on average and 0.10 at most with a thicker slab (9 holes, in PBEsol); by 0.01 eV on average and 0.08 at most with a finer k-mesh (15 holes, in PBEsol); by 0.03 eV on average and 0.13 at most with a cutoff of 600 eV and exact projectors (9 holes, in r²SCAN). Between our thin slabs of one compound, the distance of the substrate's own lines from each other varies by up to about 0.4 eV (0.7 in SrTiO₃). No shift of a surface species from a free molecule was checked against measurements, and such a one also has the error of the face's vacuum level. The lines are for this coverage, and include the field of the species in the other cells. In three PBEsol tests outside metals, a quarter of the coverage moved a line by 0.14 to 0.37 eV, or 14 to 27% of the species' change to the vacuum level. A line also depends on its structure: bonds 0.02 Å shorter moved one molecule's Hf 4f by 0.22 eV.", "substrate": {"about": "Its own lines are of a hole on one atom near the clean slab's middle, which is only 4 Å under its outermost atoms, moved by their initial-state shifts to the mean of that element's atoms there.", "binding_energy_eV": {"Si 2p3/2": {"r²SCAN": 105.57, "HSE06": 105.59, "PBEsol": 105.45}, "N 1s": {"r²SCAN": 401.35, "HSE06": 401.4, "PBEsol": 401.47}}, "electronic_permittivity_in_the_slab's_middle_in_r²SCAN": 3.7, "change_of_the_vacuum_level_from_the_clean_face's_in_r²SCAN_eV": 0.4}, "lines": [{"line": "Cl 2p3/2", "atom": "Cl1", "which_is": "Cl (which has no bond to the surface)", "atoms_like_it_with_itself": 1, "hydrogen_bonds": ["accepted from N, 2.29 Å from the H", "accepted from N, 2.30 Å from the H", "accepted from N, 2.08 Å from the H"], "height_over_the_clean_face's_outermost_heavy_atom_ang": 0.6, "binding_energy_eV": {"r²SCAN": 201.39, "HSE06": 201.32, "PBEsol": 201.5}, "shifts": [{"from": "free HCl's Cl bonded to H", "eV": {"r²SCAN": -6.0, "HSE06": -6.07, "PBEsol": -5.89}, "initial-state_part_in_r²SCAN_eV": -3.56, "final-state_part_in_r²SCAN_eV": -2.44}], "in_r²SCAN": {"bader_charge_without_and_with_the_hole_e": [-0.81, 0.02], "species'_gain_of_bader_electrons_with_the_hole": 0.17, "correction_for_the_hole's_images_already_included_eV": 2.36}}, {"line": "N 1s", "atom": "N2", "which_is": "surface N bonded to 3 H and Si", "atoms_like_it_with_itself": 1, "bond_lengths_ang": {"H": [1.03, 1.03, 1.05], "Si": [1.82]}, "hydrogen_bonds": ["donated to N, 1.91 Å from the H", "donated to N, 1.90 Å from the H", "donated to Cl, 2.08 Å from the H"], "height_over_the_clean_face's_outermost_heavy_atom_ang": 0.0, "binding_energy_eV": {"r²SCAN": 404.19, "HSE06": 404.25, "PBEsol": 404.09}, "shifts": [{"from": "the substrate's own line", "eV": {"r²SCAN": 2.85, "HSE06": 2.85, "PBEsol": 2.62}, "initial-state_part_in_r²SCAN_eV": 1.94, "final-state_part_in_r²SCAN_eV": 0.91}], "in_r²SCAN": {"bader_charge_without_and_with_the_hole_e": [-1.61, -1.5], "correction_for_the_hole's_images_already_included_eV": 2.24}}], "agreement_of_the_functionals": {"shifts_whose_sign_they_agree_on": 2, "shifts_whose_sign_they_disagree_on": 0, "their_mean_span": "0.21 eV, or 5% of the shifts' mean size"}, "clean_face's_top_atoms'_binding_energies_in_r²SCAN_eV": ["N bonded to 2 H and Si, 0.0 Å deep: 402.44", "N bonded to H and 2 Si, 2.2 Å deep: 401.51", "N bonded to 3 Si, 2.4 Å deep: 401.51"], "structure": {"about": "In Å, with z along the outward normal. The atoms with lines are numbered, and the rest of the species and the slab's nearest atoms follow.", "cell_ang": [[11.558, 0.0, 0.0], [-1.572, 11.451, 0.0], [0.0, 0.0, 20.0]], "atoms": ["Cl1 0.00 0.00 0.00", "N2 -2.00 -2.30 -0.65", "H -2.95 -2.06 -0.31", "H -1.62 -3.21 -0.32", "H -1.35 -1.55 -0.31", "Si -1.98 -2.26 -2.47", "H -0.58 1.06 -1.95", "H 1.15 -0.45 -1.94", "N -4.16 -0.62 -0.64", "N -0.05 -4.21 -0.64", "N -2.55 -0.71 -2.86", "N -0.36 -2.62 -2.86", "H -3.50 0.00 -0.17", "H 0.48 -3.48 -0.17", "N -3.05 -3.47 -3.03", "H 2.08 2.36 -0.38", "N 1.45 -0.53 -2.91", "N -0.75 1.39 -2.91", "Si 0.19 -4.18 -2.36", "Si -4.18 -0.37 -2.36"]}, "run_times": ["the ground state of a slab in VASP, in PBEsol and then r²SCAN and then HSE06, with its answer to a field (122 atoms): 540 s on 16 vCPUs (AMD EPYC).", "a core hole of a slab in VASP, in PBEsol and then r²SCAN and then HSE06, 2 runs (122 atoms): 354 to 381 s each on 16 vCPUs (AMD EPYC)."]}